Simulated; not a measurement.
{"formula": "BaCu(SeO3)2", "space_group": "C2/c", "property": "Bader charges", "method": {"name": "r²SCAN, with Bader's analysis of the density", "program": "our DFT code", "known_error": "In our tests on over 100 crystals, our DFT code's and VASP's mean charges of an element differed by 0.01 e in the median, and by about 0.3 e at most, in perchlorates, where our DFT code's match a calculation with all the electrons."}, "notes": ["Sites are numbered by element in the order of the structure's list, and are given only where an element's atoms differ by 0.05 e or more.", "A Bader charge is not an oxidation state: in a salt it's usually smaller, and in an alloy it also counts how the atoms share the space.", "Our own script averages the atoms' charges, and gives any maximum of the density on a bond between two like atoms of a non-metal or metalloid to those atoms.", "The remaining notes are on the crystal's structure and ground state.", "r²SCAN can choose the wrong magnetic order, or give one to a crystal that really has none."], "caution": "The crystal's structure or ground state is in some doubt; see the notes after the results.", "values": {"mean_charges_e": {"Ba": 1.7, "Cu": 1.18, "Se": 2.03, "O": -1.16}, "charges_of_unlike_sites_e": {"O1": -1.13, "O2": -1.15, "O3": -1.19}, "mean_basin_volumes_Å3": {"Ba": 25.2, "Cu": 11.5, "Se": 15.8, "O": 16.1}}, "structure": {"cell": {"a": 8.155, "b": 5.153, "c": 15.821, "beta": 90.71}, "sites": [["Ba", "4e", 0, 0.0242, 0.25], ["Cu", "4a", 0, 0, 0], ["Se", "8f", 0.1401, 0.494, 0.4098], ["O", "8f", 0.0251, 0.288, 0.0794], ["O", "8f", 0.0423, 0.2114, 0.9033], ["O", "8f", 0.183, 0.4536, 0.3072]], "relaxed_in": "r²SCAN", "starting_structure": "a measured one from the Crystallography Open Database"}, "ground_state": {"method": "r²SCAN", "program": "our DFT code", "energy_above_hull_meV_per_atom": 0, "magnetic_order": "antiferromagnetic"}, "notes_on_the_results": {"notes": ["The remaining notes are on the crystal's structure and ground state.", "Without a U, the gap in r²SCAN of a compound with moments on an open d shell can be several times too narrow."]}, "run_times": {"this_property": ["Our DFT code, r²SCAN single point with Bader charges (40 atoms, 64 k-points, spin-polarised): 64 s on 16 vCPUs (AMD EPYC)."]}}